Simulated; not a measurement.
{"formula": "BaMgAu2Sn", "space_group": "I-4m2", "property": "Mössbauer parameters", "of": {"nucleus": "119Sn"}, "method": {"name": "r²SCAN", "program": "dft", "known_error": "In our tests its isomer shifts missed 27 measured ones by 0.12 mm/s on average, and its splittings were typically a quarter off, and too large for tin(II)."}, "notes": ["The parameters are for atoms at rest. Velocities are for the γ ray of 23.87 keV. The splitting has the sign of eQVzz, for the excited level's tabulated quadrupole moment Q of −132 mb (Stone, IAEA, INDC(NDS)-0833, 2021).", "The isomer shift is against CaSnO₃ or SnO₂, from the density at the nucleus by a straight line that is fitted to the measured shifts of 27 sites. How well it ranks similar crystals hasn't been tested.", "Spin–orbit coupling is left out, which can move the gradients at and beside Au and Sn. In our tests it moved some heavy elements' by next to nothing, and Bi's in Bi₂Se₃ by over half."], "structure": {"cell": {"a": 4.636, "c": 11.899}, "sites": [["Ba", "2a", 0, 0, 0], ["Mg", "2c", 0, 0.5, 0.25], ["Au", "4e", 0, 0, 0.3807], ["Sn", "2d", 0, 0.5, 0.75]], "relaxed_in": "r²SCAN", "starting_structure": "a calculated one from the Alexandria database"}, "values": {"sites": {"Sn": {"isomer_shift_mm_per_s": 1.87, "quadrupole_splitting_mm_per_s": 0.15, "Vzz_1e21_V_per_m2": -1.8, "asymmetry": 0, "Vzz_axis": "along c"}}}, "ground_state": {"method": "r²SCAN", "program": "dft", "energy_above_hull_meV_per_atom": 57, "magnetic_order": "none"}, "notes_on_the_results": {"notes": ["By Löwdin's projections, Sn's valence shell holds 1.56 s and 3.34 p electrons, of which the p orbital along the axis of Vzz holds 1.05 electrons, and the two across it 1.14 each on average. These counts move charge from anions to cations, so they compare only between sites with like neighbours, and to about 0.03 electron. In our tests an imbalance of under 0.2 electron followed the gradient poorly. In a few test crystals an s electron was worth about +3.6 mm/s of shift, and a p electron −0.4."]}, "run_times": {"this_property": ["r²SCAN single point with electric field gradients, 2 runs (5 atoms): 35 s (1,600 k-points) and 60 s (3,087 k-points) on 4 vCPUs (AMD EPYC).", "r²SCAN single point (5 atoms, 864 k-points): 34 s on 4 vCPUs (AMD EPYC).", "Together these used 8.6 vCPU-minutes."]}}